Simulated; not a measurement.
{"formula": "BaCeO3", "space_group": "Pm-3m", "property": "phonon spectrum", "method": {"name": "harmonic phonons by finite displacements in r²SCAN", "program": "Our DFT code for the forces and phonopy 4.13 for the interpolation, with our own scripts for the force constants and sums", "known_error": "In our tests of r²SCAN, 11 of 136 crystals with a measured structure had an imaginary mode, and in 7 crystals whose lowest mode was at 20i to 73i cm⁻¹, VASP's lay within 9 cm⁻¹ of it."}, "notes": ["The force constants are from frozen waves at 10 distinct wavevectors, on a superlattice that is at least 17 Å across.", "The LO–TO splitting is from Born charges and ε∞ found by perturbation theory in our DFT code with r²SCAN.", "The optical frequencies at Γ are without the shift of the longitudinal modes.", "The zone's boundary is listed only where a wave doubles the cell.", "The dispersion's lines are in the reciprocal axes of the conventional cell, and run from Γ up to the wave that doubles the primitive cell. A point with * is interpolated, which is least sure for the lowest branches, and can make a real mode imaginary. At ζ = 0 the longitudinal modes have their shift for that direction.", "A negative frequency is an imaginary one.", "The remaining notes are on the crystal's structure and ground state.", "The gap in r²SCAN is typically 20 to 30% too narrow, by our tests."], "caution": "Some of these results are doubtful; see the notes after them.", "values": {"has_imaginary_modes": true, "most_imaginary_frequency_cm-1": -161, "most_imaginary_at": "R", "highest_frequency_cm-1": 738, "optical_frequencies_at_gamma_cm-1": [-60, -60, -60, 93, 93, 93, 174, 174, 174, 440, 440, 440], "highest_longitudinal_frequency_at_gamma_cm-1": 639, "frequencies_at_zone_boundary_cm-1": {"R": [-161, -161, -161, 27, 27, 27, 229, 229, 229, 274, 274, 274, 388, 388, 738], "M": [-147, -52, -52, 47, 113, 133, 133, 159, 159, 259, 259, 311, 395, 435, 707], "X": [-13, -13, 59, 59, 97, 136, 154, 154, 154, 154, 157, 318, 437, 437, 653]}, "dispersion_cm-1": {"(ζ, 0, 0)": {"ζ = 0": [-60, -60, 0, 0, 0, 90, 93, 93, 93, 174, 174, 241, 440, 440, 639], "ζ = 1/8*": [-54, -54, 25, 25, 51, 100, 100, 100, 101, 173, 173, 253, 439, 439, 641], "ζ = 1/4": [-41, -41, 44, 44, 80, 117, 118, 118, 126, 170, 170, 282, 439, 439, 645], "ζ = 3/8*": [-24, -24, 55, 55, 93, 131, 138, 138, 149, 164, 164, 308, 438, 438, 650], "ζ = 1/2": [-13, -13, 59, 59, 97, 136, 154, 154, 154, 154, 157, 318, 437, 437, 653]}, "(ζ, ζ, 0)": {"ζ = 0": [-60, -60, 0, 0, 0, 90, 93, 93, 93, 174, 174, 241, 440, 440, 639], "ζ = 1/8*": [-59, -49, 38, 41, 61, 85, 99, 105, 126, 172, 185, 261, 434, 439, 647], "ζ = 1/4": [-85, -25, -13, 61, 75, 100, 125, 131, 167, 187, 217, 294, 418, 437, 672], "ζ = 3/8*": [-129, -49, 4, 39, 103, 125, 134, 151, 162, 237, 248, 310, 401, 436, 697], "ζ = 1/2": [-147, -52, -52, 47, 113, 133, 133, 159, 159, 259, 259, 311, 395, 435, 707]}, "(ζ, ζ, ζ)": {"ζ = 0": [-60, -60, 0, 0, 0, 90, 93, 93, 93, 174, 174, 241, 440, 440, 639], "ζ = 1/8*": [-56, -56, 42, 42, 63, 71, 102, 128, 128, 186, 186, 267, 434, 434, 654], "ζ = 1/4": [-87, -79, -79, 33, 33, 60, 164, 178, 178, 227, 227, 294, 416, 416, 694], "ζ = 3/8*": [-142, -134, -134, 25, 25, 40, 210, 215, 215, 262, 262, 287, 396, 396, 727], "ζ = 1/2": [-161, -161, -161, 27, 27, 27, 229, 229, 229, 274, 274, 274, 388, 388, 738]}}, "density_of_states": {"bin_width_cm-1": 40, "percent_of_modes": [7, 11, 7, 8, 11, 8, 5, 6, 0, 2, 11, 0, 0, 0, 0, 0, 3, 3, 1], "percent_imaginary": 16.6}, "mean_frequency_cm-1": null, "zero_point_energy_meV_per_atom": null, "vibrational_entropy_J_per_K_mol_atoms": null, "isochoric_heat_capacity_J_per_K_mol_atoms": null}, "structure": {"cell": {"a": 4.444}, "sites": [["Ba", "1a", 0, 0, 0], ["Ce", "1b", 0.5, 0.5, 0.5], ["O", "3c", 0, 0.5, 0.5]], "relaxed_in": "r²SCAN", "starting_structure": "a calculated one from the Materials Project"}, "ground_state": {"method": "r²SCAN", "program": "our DFT code", "energy_above_hull_meV_per_atom": 48, "magnetic_order": "none"}, "notes_on_the_results": {"notes": ["There are imaginary modes at 10 of the 10 wavevectors that were calculated. The lowest calculated mode is 161i cm⁻¹ at R. It has 100% of its kinetic energy on O. O moves furthest. So the crystal would distort at 0 K, unless zero-point motion prevents it. Heat can make such a structure stable, which harmonic phonons can't show.", "The sums over the modes don't count as values, since they need every mode to be real. With every imaginary mode, which is 16.6% of all, taken as a real one of the same size, the sums over the zone give a mean frequency of 210 cm⁻¹, a zero-point energy of 39.0 meV per atom, and at 298 K an entropy of 35.9 and a heat capacity of 22.1 J/(K·mol of atoms). The lowest gap in the spectrum runs from 318 to 388 cm⁻¹.", "The remaining notes are on the crystal's structure and ground state.", "The crystal lies 48 meV per atom above another structure of this formula, a measured one (COD 2106625) in space group Pnma."]}, "run_times": {"this_property": ["Our DFT code, r²SCAN single point, 10 runs: from 6 s (5 atoms, 256 k-points) to 43 s (10 atoms, 128 k-points) on 4 vCPUs (Intel Xeon), summing to 4.3 min.", "Our DFT code, r²SCAN single point, 15 runs (20 atoms, 64 k-points): 12 to 32 s each on 16 vCPUs (Intel Xeon), summing to 5.4 min.", "Our DFT code, r²SCAN DFPT permittivity and Born charges with their ground state (5 atoms, 256 k-points, 256-point k-mesh for the field's response in a reduced basis, 800-point k-mesh for the sum of the electric susceptibility): 1.7 min on 4 vCPUs (Intel Xeon).", "phonopy, phonon spectrum and thermal properties from given force constants (5 atoms): 1 s on 4 vCPUs (Intel Xeon).", "phonopy, phonon density of states from given force constants (5 atoms): 2 s on 4 vCPUs (Intel Xeon).", "phonopy, phonon dispersion from given force constants (5 atoms): 2 s on 4 vCPUs (Intel Xeon).", "Together these used 1.8 vCPU-hours."]}}